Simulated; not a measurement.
{"formula": "Ni2GaAl", "space_group": "Fm-3m", "property": "relaxed structure and formation energy", "method": {"name": "r²SCAN", "program": "dft", "known_error": "On alloys and other crystals with few anions or none in our tests, it missed measured formation enthalpies by 0.05 eV per atom and volumes by 1.5% on average. Its competing phases and elements may have used any of our builds. Put on one zero, their energies agreed within 0.13 meV per atom in nine of ten, but about one magnetic run in fifty ended in another state."}, "notes": ["A learned potential took the relaxation's first steps, and DFT finished it. No distortion of lower symmetry was looked for, except any that an order of spins or orbitals brings, so the crystal may be unstable against one.", "The hull is built from a list of measured and predicted phases of these elements, in the same method. Most of those were relaxed by a learned potential and then loosely by DFT, which in a few left the potential's cell as it was.", "In our tests the cohesive energies of 22 transition metals missed by 0.4 eV per atom on average, and a compound carries its elements' errors in proportion.", "The states at the Fermi level are averaged over about 0.1 eV.", "The formation energy is relative to ferromagnetic fcc Ni, α-Ga and fcc Al.", "The relaxed crystal is itself among the listed phases, one from the Materials Project."], "structure": {"cell": {"a": 5.737}, "sites": [["Ni", "8c", 0.25, 0.25, 0.25], ["Ga", "4a", 0, 0, 0], ["Al", "4b", 0.5, 0.5, 0.5]], "relaxed_in": "r²SCAN", "before_relaxation": {"source": "a calculated one from the Open Quantum Materials Database", "space_group": "Fm-3m", "cell": {"a": 5.792}, "sites": [["Ni", "8c", 0.25, 0.25, 0.25], ["Ga", "4a", 0, 0, 0], ["Al", "4b", 0.5, 0.5, 0.5]]}}, "values": {"formation_energy_eV_per_atom": -0.521, "energy_above_hull_meV_per_atom": 18, "cohesive_energy_eV_per_atom": 4.46, "band_gap_eV": 0.0, "states_at_fermi_level_per_eV_per_atom": 0.41, "unenhanced_sommerfeld_coefficient_mJ_per_K2_per_mol_of_atoms": 0.96, "density_g_per_cm3": 7.53, "volume_Å3_per_atom": 11.8, "magnetic_order": "none", "dimensions_of_bonding": 3, "is_polar": false, "nearest_neighbours_Å": {"Ni–Al": 2.48, "Ni–Ga": 2.48}, "neighbours": {"Ni": "4 Ga at 2.48 Å, 4 Al at 2.48 Å and 6 Ni at 2.87 Å", "Ga": "8 Ni at 2.48 Å and 6 Al at 2.87 Å", "Al": "8 Ni at 2.48 Å and 6 Ga at 2.87 Å"}, "lowest_mixture_of_other_formulas": [{"formula": "NiAl", "space_group": "Pm-3m", "share_of_atoms": 0.5, "formation_energy_eV_per_atom": -0.676, "structure_is_from": "the Materials Project"}, {"formula": "NiGa", "space_group": "P6/mmm", "share_of_atoms": 0.5, "formation_energy_eV_per_atom": -0.402, "structure_is_by_analogy": true}], "energy_above_that_mixture_meV_per_atom": 18}, "notes_on_the_results": {"notes": ["The NiGa in the mixture lies 41 meV per atom below a measured form, which is in space group Pm-3m (COD 1523760).", "Another structure of this formula, one built by analogy with a form of Co₂GaAl, in space group P4/mmm, lies 1 meV per atom below the crystal, which counts as a tie, and has nearly the same volume.", "No lower state came from starting with parallel spins."]}, "run_times": {"relaxation_and_ground_state": ["The learned potential PET-OMat, first guess at the structure, which DFT may not use (4 atoms): 6 s on 4 vCPUs (Intel Xeon).", "r²SCAN single point, 4 runs (4 atoms): from 4 s (9×9×9 k-mesh, light settings) to 5 s (9×9×9 k-mesh, spin-polarised, light settings) on 4 vCPUs (AMD EPYC), summing to 19 s.", "r²SCAN relaxation, 2 runs (4 atoms, 5 steps): 7 s (9×9×9 k-mesh) and 12 s (16×16×16 k-mesh) on 4 vCPUs (AMD EPYC).", "r²SCAN single point with band energies (4 atoms, 1,024 k-points, bands at 145 k-points): 6 s on 4 vCPUs (AMD EPYC).", "Together these used 3.3 vCPU-minutes."]}}